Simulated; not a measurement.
{"formula": "VOF", "space_group": "Ama2", "property": "electric field gradients and quadrupole couplings", "method": {"name": "r²SCAN+U (U = 1 eV on V)", "program": "dft", "known_error": "In our tests on 74 crystals, none a known magnet or with a U, 83 quadrupole couplings lay typically 10% from the measured ones, but small ones can be far off, and in four salts with nearly degenerate d orbitals Fe's Mössbauer splittings were mostly 1.6 to 3 times too large."}, "notes": ["The gradients are for atoms at rest. Vzz is the tensor's principal value of largest size. A coupling is the size of eQVzz/h, for the isotope's tabulated quadrupole moment Q (Stone, IAEA, INDC(NDS)-0833, 2021). A site's number counts its element's sites in the structure's order.", "The gradients are those of the magnetic state, whose order, uneven filling of the orbitals or slight distortion can give a site a gradient or an asymmetry that the structure's symmetry forbids. Where it makes a site's atoms differ, the largest is given. An NQR line leaves out the hyperfine field of that order, which would split it.", "The remaining notes are on the crystal's structure and ground state.", "In our tests on oxides, the gap in r²SCAN with a U missed measured ones by 0.5 eV on average, and was about as often too wide as too narrow.", "r²SCAN+U can choose the wrong magnetic order, or give one to a crystal that really has none."], "caution": "The crystal's structure or ground state is in some doubt; see the notes after the results.", "structure": {"cell": {"a": 12.301, "b": 6.564, "c": 6.537}, "sites": [["V", "4a", 0, 0, 0], ["V", "4b", 0.25, 0.0073, 0.0604], ["V", "8c", 0.1244, 0.4687, 0.0302], ["O", "4a", 0, 0, 0.7125], ["O", "4b", 0.25, 0.4923, 0.8461], ["O", "8c", 0.1243, 0.1829, 0.0295], ["F", "4a", 0, 0, 0.3208], ["F", "4b", 0.25, 0.4757, 0.2415], ["F", "8c", 0.1255, 0.2905, 0.5286]], "relaxed_in": "r²SCAN+U (U = 1 eV on V)", "starting_structure": "a calculated one from the Alexandria database"}, "values": {"sites": {"V1": {"Vzz_1e21_V_per_m2": -4.61, "asymmetry": 0.58, "Vzz_axis": "along a", "isotope": "51V", "quadrupole_coupling_size_MHz": 5.8, "highest_NQR_line_MHz": 1.2}, "V2": {"Vzz_1e21_V_per_m2": -8.33, "asymmetry": 0.48, "Vzz_axis": "along a", "isotope": "51V", "quadrupole_coupling_size_MHz": 10.5, "highest_NQR_line_MHz": 2.19}, "V3": {"Vzz_1e21_V_per_m2": -5.15, "asymmetry": 0.52, "Vzz_axis": "along a", "isotope": "51V", "quadrupole_coupling_size_MHz": 6.47, "highest_NQR_line_MHz": 1.35}, "O1": {"Vzz_1e21_V_per_m2": -2.13, "asymmetry": 0.5, "isotope": "17O", "quadrupole_coupling_size_MHz": 1.32, "highest_NQR_line_MHz": 0.378}, "O2": {"Vzz_1e21_V_per_m2": 1.49, "asymmetry": 0.28, "isotope": "17O", "quadrupole_coupling_size_MHz": 0.925, "highest_NQR_line_MHz": 0.273}, "O3": {"Vzz_1e21_V_per_m2": -2.34, "asymmetry": 0.44, "isotope": "17O", "quadrupole_coupling_size_MHz": 1.45, "highest_NQR_line_MHz": 0.419}, "F1": {"Vzz_1e21_V_per_m2": -7.43, "asymmetry": 0.37}, "F2": {"Vzz_1e21_V_per_m2": -7.06, "asymmetry": 0.49}, "F3": {"Vzz_1e21_V_per_m2": -7.1, "asymmetry": 0.49}}}, "ground_state": {"method": "r²SCAN+U", "program": "dft", "energy_above_hull_meV_per_atom": 8, "magnetic_order": "ferromagnetic"}, "notes_on_the_results": {"notes": ["By Löwdin's projections, V1's d orbitals hold 3.22 electrons, and dxy + dx²−y² − (dxz + dyz)/2 − dz² is −0.15, with z along the axis of Vzz; V2's d orbitals hold 3.21 electrons, and dxy + dx²−y² − (dxz + dyz)/2 − dz² is −0.46, with z along the axis of Vzz; V3's d orbitals hold 3.23 electrons, and dxy + dx²−y² − (dxz + dyz)/2 − dz² is −0.16, with z along the axis of Vzz. These counts move charge from anions to cations, so they compare only between sites with like neighbours, and to about 0.03 electron. A positive imbalance makes Vzz more positive, but uneven p orbitals, which aren't counted, often outweigh it.", "The remaining notes are on the crystal's structure and ground state.", "The crystal lies 8 meV per atom above another structure of this formula, one from our own calculations in space group Pmn2_1.", "The electrons with a U may settle in several states, and this is the lowest that a search found in this cell."]}, "run_times": {"this_property": ["r²SCAN+U single point with electric field gradients (24 atoms, 144 k-points, spin-polarised): 75 s on 16 vCPUs (AMD EPYC).", "r²SCAN+U single point (24 atoms, 144 k-points, spin-polarised): 75 s on 16 vCPUs (AMD EPYC).", "Together these used 40 vCPU-minutes."]}}